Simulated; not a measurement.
{"material": "amorphous SiO₂/largely crystalline HfO₂ with an oxide layer of 75% Sr and 25% La", "family": "dipole layers between amorphous silica and largely crystalline hafnia", "design": {"dopant": "La", "codopant": "Sr", "share": 75}, "added_cations_1e14_per_cm2": {"La": 1.81, "Sr": 5.44}, "method": "Learned potentials made this structure. NEP89 quenched the two films, and PET-MAD relaxed them, and then, with every mass set to 25 u, melted the middle of the stack at 5000 K, held it at 3200 K for 4.5 ps, cooled it to 1400 K in 9 ps and then to 100 K, and relaxed it. r²SCAN at 500 eV (PAW, Γ point, dipole correction) then relaxed it for up to 12 steps, towards 0.12 eV/Å. Atoms tagged 0 stayed where the potentials put them, and those tagged 2 moved as one body. The undoped stacks' and crystalline oxides' values were calculated beforehand in the DFT code, with the same PAW files. A threshold shift is the vacuum step of a blank, which is the same stack with a layer of HfO₂, less this stack's.", "check_against_measurements": "This method missed its check: for six elements, differences between mean shifts were 0.32 V off, where 0.25 was allowed and predicting no change gives 0.44. That supports a large change's direction, and not its size. The other quantities are unchecked. Measured with Sr alone, in other stacks: the most negative of five caps of unknown dose (Kirsch et al., Applied Physics Letters, 2008), whose shifts were 0.25 to 0.6 V in size (Sivasubramani et al., VLSI Symposium 2007).", "limits": "There is no silicon channel, gate metal or fixed charge, and the layer was put at the interface by hand. The potentials have no explicit long-range electrostatics. PET-MAD's energies favour large dipoles more than r²SCAN's do, so it probably exaggerates differences between layers. The slab's free faces can set its gap. The melt's height is fixed by an assumed volume for each oxide, which the added thickness mostly repeats.", "note": "This is one small glass. Its step scatters from glass to glass by 0.6 to 1.2 V, depending on the layer, so only the mean of many is a prediction. A state's shares are as the DFT code divides it among the atoms, and another division would give other shares.", "zero_of_the_shifts": "The blank only adds HfO₂ to HfO₂, which should shift nothing, yet its vacuum step lies 0.26 ± 0.05 V from that of the stack with no layer, for an unknown cause. So the zero of these shifts is unsure by about that much, and those from the blank were mostly more negative than the measured ones.", "threshold_shift_of_all_cells_V": {"mean": -1.017, "standard_error": 0.077, "cells": 128, "mean_from_the_stack_with_no_layer": -0.752}, "r2SCAN": {"vacuum_step_hafnia_less_silica_eV": 0.259, "slab_gap_eV": 3.788, "highest_filled_state_shares": {"Si": 0.03, "O": 0.95, "Hf": 0.01, "La": 0.0, "Sr": 0.01}, "lowest_empty_state_shares": {"Si": 0.14, "O": 0.56, "Hf": 0.01, "La": 0.23, "Sr": 0.06}, "threshold_shift_V": -1.738, "largest_force_left_eV_per_angstrom": 0.102, "dopants": {"La": {"effective_coordination_number": 5.22, "oxygen_bond_angstrom": 2.442, "share_of_its_oxygens_on_Si": 0.89, "share_of_its_oxygens_on_Hf": 0.22}, "Sr": {"effective_coordination_number": 5.4, "oxygen_bond_angstrom": 2.54, "share_of_its_oxygens_on_Si": 0.57, "share_of_its_oxygens_on_Hf": 0.57}}, "Si_O_Si_bridges": 40, "oxygens_on_one_Si": 16, "O_O_bonds": 0}, "structure_from_the_learned_potentials": {"cell_angstrom": [10.5, 10.5, 29.0], "elements": "Si O Si O O O O O O Si O O Si O O O Si O O O Si O O O Si O O O O O Si O Si Si Si Si Si Si O O O O O Si Si O O O Si O O Si O Si Si O O Si O Si O O O O Si O O O O O Si O O Hf O O O O O O O O Hf Hf O Hf O O Hf O O O O O O O O O Hf Hf Hf Hf Hf Hf Hf O Hf O O O O O Hf Hf Hf Hf O O O Hf O O O Hf O O O Hf O O O O O Hf Hf O O O O Hf O Hf O O La O O O Sr Sr Sr O O Sr O O Sr O O Sr La", "tags": "00101001100001000111111100000101000011100011011011010110011001000110111021122122111211212121211222121211122111121121221122221122221212211212122111111111111111111", "positions_angstrom": [[4.132, 8.754, 5.806], [2.688, 8.373, 5.104], [1.22, 8.643, 12.674], [7.721, 10.191, 6.167], [2.226, 8.141, 13.792], [3.812, 10.216, 6.413], [1.936, 1.716, 5.924], [2.082, 1.9, 10.828], [1.988, 9.473, 11.448], [5.612, 3.394, 6.517], [0.353, 2.418, 8.014], [10.269, 0.332, 6.52], [8.254, 7.881, 8.341], [9.319, 2.791, 10.208], [8.756, 3.938, 7.776], [3.432, 5.638, 8.224], [9.342, 2.672, 8.607], [8.687, 3.355, 12.631], [2.591, 5.55, 12.17], [6.764, 3.029, 10.665], [3.485, 9.256, 10.812], [5.602, 8.645, 14.376], [8.186, 5.188, 10.781], [1.447, 6.186, 9.817], [0.407, 1.832, 6.476], [3.043, 1.366, 8.193], [9.001, 9.326, 8.324], [4.945, 4.82, 6.094], [0.233, 7.231, 5.425], [0.498, 7.354, 11.953], [9.237, 6.753, 5.864], [3.381, 7.986, 9.762], [8.638, 3.799, 6.149], [2.546, 6.866, 8.849], [3.883, 5.871, 6.669], [1.753, 7.31, 5.951], [1.22, 5.988, 11.419], [9.667, 2.656, 16.724], [3.977, 0.16, 10.18], [9.83, 2.774, 5.648], [2.514, 5.866, 5.774], [5.71, 3.415, 8.122], [5.73, 5.307, 9.948], [10.117, 4.231, 13.136], [7.04, 8.724, 5.948], [6.94, 10.164, 12.652], [0.001, 9.612, 13.121], [8.46, 1.379, 8.129], [5.598, 3.7, 9.695], [9.994, 2.349, 18.329], [4.424, 7.41, 6.694], [6.915, 6.221, 10.667], [5.634, 8.903, 5.143], [5.508, 9.797, 13.204], [8.21, 3.631, 11.089], [9.16, 6.843, 7.487], [8.917, 5.226, 5.436], [3.272, 1.59, 9.801], [7.685, 7.395, 9.779], [3.354, 1.25, 6.625], [6.888, 8.104, 7.469], [0.114, 4.842, 11.692], [7.098, 3.296, 5.852], [4.581, 2.198, 6.113], [8.854, 0.055, 7.279], [4.583, 0.582, 13.727], [4.263, 2.899, 10.183], [1.863, 7.658, 7.571], [6.439, 6.738, 12.085], [4.525, 8.962, 12.039], [3.986, 0.848, 15.294], [8.114, 7.74, 5.201], [9.141, 1.49, 23.842], [6.566, 1.615, 17.653], [3.552, 2.452, 15.174], [6.332, 1.488, 23.892], [9.142, 4.992, 23.84], [2.786, 9.897, 18.315], [1.402, 3.239, 22.08], [3.897, 8.489, 23.843], [2.722, 8.457, 20.333], [7.969, 5.101, 20.309], [1.344, 8.468, 18.729], [10.436, 10.237, 23.469], [10.089, 4.288, 16.741], [3.884, 3.287, 19.756], [3.892, 1.495, 23.838], [2.756, 4.938, 20.286], [7.769, 1.49, 22.369], [5.123, 1.452, 19.144], [3.933, 6.738, 21.883], [8.122, 2.296, 16.292], [9.148, 8.491, 23.843], [5.166, 5.029, 19.387], [2.111, 5.237, 16.039], [3.889, 4.993, 23.844], [6.331, 4.988, 23.893], [3.927, 3.246, 21.883], [6.524, 5.03, 17.776], [5.186, 6.739, 23.469], [9.157, 6.161, 16.105], [2.521, 4.99, 22.367], [8.99, 3.351, 19.782], [9.164, 6.698, 19.691], [4.027, 6.733, 19.754], [6.652, 3.24, 22.079], [10.439, 6.739, 23.464], [0.106, 6.937, 17.644], [8.316, 1.426, 20.283], [10.379, 4.947, 19.441], [2.553, 6.764, 18.386], [9.178, 3.238, 21.885], [3.88, 4.368, 16.133], [1.305, 5.186, 17.9], [7.769, 4.99, 22.369], [4.078, 10.17, 19.727], [9.181, 10.238, 21.885], [1.082, 4.99, 23.89], [9.657, 5.336, 14.177], [8.973, 10.08, 19.573], [1.082, 1.488, 23.896], [6.338, 8.491, 23.894], [6.655, 10.238, 22.077], [5.181, 3.24, 23.467], [0.022, 9.963, 18.169], [2.792, 1.57, 20.214], [6.657, 6.741, 22.082], [5.189, 10.238, 23.467], [1.405, 10.24, 22.081], [3.932, 10.236, 21.886], [7.582, 10.41, 18.094], [9.182, 6.741, 21.882], [7.378, 3.315, 18.583], [2.524, 8.491, 22.369], [2.518, 1.49, 22.37], [2.857, 3.637, 17.995], [10.456, 8.267, 20.077], [1.408, 6.741, 22.075], [8.833, 7.974, 15.429], [10.432, 3.238, 23.469], [7.966, 6.548, 17.979], [7.774, 8.49, 22.37], [1.088, 8.488, 23.892], [7.958, 8.448, 20.184], [2.975, 3.254, 12.909], [0.709, 3.067, 13.386], [4.968, 5.976, 16.809], [2.667, 0.053, 15.649], [6.408, 8.526, 16.896], [1.751, 1.404, 17.689], [6.811, 3.39, 14.584], [5.308, 0.661, 16.289], [5.064, 8.428, 19.226], [0.078, 1.163, 11.854], [7.436, 5.226, 15.892], [4.504, 4.63, 14.155], [8.27, 8.173, 13.101], [5.569, 3.375, 16.849], [0.136, 1.707, 15.891], [0.27, 9.818, 15.585], [4.219, 6.907, 13.572]]}, "structure_after_r2SCAN": {"cell_angstrom": [10.5, 10.5, 29.0], "elements": "Si O Si O O O O O O Si O O Si O O O Si O O O Si O O O Si O O O O O Si O Si Si Si Si Si Si O O O O O Si Si O O O Si O O Si O Si Si O O Si O Si O O O O Si O O O O O Si O O Hf O O O O O O O O Hf Hf O Hf O O Hf O O O O O O O O O Hf Hf Hf Hf Hf Hf Hf O Hf O O O O O Hf Hf Hf Hf O O O Hf O O O Hf O O O Hf O O O O O Hf Hf O O O O Hf O Hf O O La O O O Sr Sr Sr O O Sr O O Sr O O Sr La", "tags": "00101001100001000111111100000101000011100011011011010110011001000110111021122122111211212121211222121211122111121121221122221122221212211212122111111111111111111", "positions_angstrom": [[4.132, 8.754, 5.806], [2.688, 8.373, 5.104], [1.283, 8.492, 12.584], [7.721, 10.191, 6.167], [2.237, 7.947, 13.725], [3.812, 10.216, 6.413], [1.936, 1.716, 5.924], [2.083, 1.784, 10.833], [2.096, 9.374, 11.444], [5.612, 3.394, 6.517], [0.353, 2.418, 8.014], [10.269, 0.332, 6.52], [8.254, 7.881, 8.341], [9.315, 2.732, 10.2], [8.756, 3.938, 7.776], [3.432, 5.638, 8.224], [9.342, 2.672, 8.607], [8.724, 3.313, 12.587], [2.643, 5.463, 12.038], [6.759, 2.986, 10.662], [3.574, 9.189, 10.776], [5.757, 8.449, 14.21], [8.205, 5.13, 10.702], [1.426, 6.125, 9.718], [0.407, 1.832, 6.476], [3.043, 1.366, 8.193], [9.001, 9.326, 8.324], [4.945, 4.82, 6.094], [0.233, 7.231, 5.425], [0.542, 7.238, 11.83], [9.237, 6.753, 5.864], [3.42, 7.945, 9.713], [8.638, 3.799, 6.149], [2.546, 6.866, 8.849], [3.883, 5.871, 6.669], [1.753, 7.31, 5.951], [1.258, 5.87, 11.31], [9.914, 2.277, 16.39], [4.019, 0.102, 10.129], [9.83, 2.774, 5.648], [2.514, 5.866, 5.774], [5.71, 3.415, 8.122], [5.726, 5.264, 9.922], [10.189, 4.16, 13.002], [7.04, 8.724, 5.948], [7.186, 9.892, 12.464], [0.054, 9.431, 13.043], [8.46, 1.379, 8.129], [5.586, 3.658, 9.7], [10.282, 2.0, 17.992], [4.424, 7.41, 6.694], [6.925, 6.161, 10.627], [5.634, 8.903, 5.143], [5.742, 9.572, 13.013], [8.215, 3.586, 11.061], [9.16, 6.843, 7.487], [8.917, 5.226, 5.436], [3.277, 1.524, 9.805], [7.689, 7.354, 9.76], [3.354, 1.25, 6.625], [6.888, 8.104, 7.469], [0.174, 4.695, 11.528], [7.098, 3.296, 5.852], [4.581, 2.198, 6.113], [8.854, 0.055, 7.279], [4.885, 0.414, 13.477], [4.26, 2.841, 10.179], [1.863, 7.658, 7.571], [6.484, 6.618, 12.065], [4.678, 8.809, 11.897], [4.265, 0.606, 15.03], [8.114, 7.74, 5.201], [9.388, 1.044, 23.538], [6.841, 1.216, 17.427], [3.844, 2.214, 14.936], [6.579, 1.042, 23.588], [9.389, 4.547, 23.536], [3.025, 9.457, 18.003], [1.649, 2.793, 21.776], [4.144, 8.043, 23.539], [2.971, 8.023, 20.027], [8.216, 4.664, 19.99], [1.587, 8.041, 18.464], [10.683, 9.791, 23.165], [10.306, 3.916, 16.362], [4.119, 2.862, 19.476], [4.139, 1.049, 23.534], [2.988, 4.502, 19.987], [8.016, 1.044, 22.065], [5.362, 1.024, 18.868], [4.18, 6.292, 21.579], [8.362, 1.897, 16.001], [9.395, 8.045, 23.538], [5.418, 4.57, 19.198], [2.359, 4.894, 15.724], [4.136, 4.547, 23.54], [6.578, 4.542, 23.589], [4.174, 2.8, 21.579], [6.8, 4.629, 17.618], [5.433, 6.294, 23.165], [9.309, 5.854, 15.917], [2.768, 4.545, 22.063], [9.279, 2.927, 19.49], [9.407, 6.289, 19.439], [4.266, 6.293, 19.445], [6.899, 2.794, 21.775], [10.686, 6.294, 23.16], [0.332, 6.559, 17.339], [8.582, 0.999, 19.968], [10.621, 4.55, 19.125], [2.759, 6.328, 18.107], [9.425, 2.792, 21.581], [4.148, 4.094, 15.975], [1.511, 4.776, 17.577], [8.016, 4.544, 22.064], [4.304, 9.738, 19.433], [9.428, 9.792, 21.581], [1.329, 4.544, 23.586], [9.815, 5.374, 13.937], [9.218, 9.649, 19.307], [1.329, 1.043, 23.592], [6.585, 8.045, 23.59], [6.902, 9.793, 21.773], [5.428, 2.794, 23.163], [0.274, 9.582, 17.942], [3.019, 1.134, 19.899], [6.904, 6.295, 21.778], [5.436, 9.792, 23.163], [1.652, 9.794, 21.776], [4.179, 9.79, 21.582], [7.828, 9.998, 17.824], [9.429, 6.295, 21.578], [7.673, 2.891, 18.309], [2.771, 8.045, 22.065], [2.765, 1.044, 22.066], [3.067, 3.264, 17.701], [10.704, 7.845, 19.812], [1.655, 6.296, 21.771], [8.899, 7.686, 15.331], [10.679, 2.792, 23.165], [8.185, 6.181, 17.751], [8.02, 8.044, 22.066], [1.336, 8.042, 23.588], [8.193, 8.013, 19.89], [3.018, 3.182, 12.853], [0.742, 3.0, 13.324], [5.208, 5.67, 16.745], [2.96, -0.207, 15.37], [6.646, 8.148, 16.676], [2.011, 1.005, 17.406], [6.875, 2.933, 14.415], [5.594, 0.405, 15.997], [5.296, 8.006, 18.946], [0.072, 1.043, 11.971], [7.645, 4.797, 15.689], [4.688, 4.469, 13.981], [8.465, 7.884, 12.994], [5.788, 3.029, 16.686], [0.372, 1.298, 15.565], [0.483, 9.387, 15.449], [4.293, 6.75, 13.528]]}, "run_times": ["melt and quench of 2 cells with the learned potential PET-MAD, 64 runs (161 atoms): 2,054 to 5,359 s each on 4 vCPUs (AMD EPYC, Intel Xeon).", "r²SCAN relaxation, 128 runs (161 atoms): 134 to 1,491 s each on 16 vCPUs (AMD EPYC, Intel Xeon).", "HSE06 single point, 4 runs (161 atoms): 350 to 534 s each on 16 vCPUs (AMD EPYC)."]}